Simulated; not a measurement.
{"formula": "Pb2ZrTiO6", "space_group": "P4mm", "property": "Pockels effect", "method": {"name": "r²SCAN perturbation theory for χ⁽²⁾, the Raman tensors, the Born charges and the vibrations at Γ, in a clamped cell at 0 K and at low optical frequency", "program": "The DFT code, with our own scripts for combining those by Veithen, Gonze and Ghosez's formula", "known_error": "In our tests on ten bulk crystals with gaps over 1.5 eV in r²SCAN, a main entry was typically 16% from the measured one and 0.6 to 1.3 times it, but three or four times off against films of AlN and GaN, and other entries were rougher."}, "notes": ["r is in Voigt's notation, with x, y and z along a, b and c. Symmetry gives the entries that aren't listed, and all change sign in the inverted crystal.", "Each largest value is over all polarisations of the light and directions of the field. The field's sense, which isn't given, is the one that makes r positive, and its parts' signs follow that.", "A field E changes the refractive index n by −n³rE/2.", "Where a cation has a lone pair, as Pb, Bi and Sn can, r²SCAN can greatly overstate the polar distortion, as it did in PbTiO₃ and Sn₂P₂S₆.", "The values leave out spin–orbit coupling.", "The remaining notes are on the crystal's structure and ground state.", "The gap in r²SCAN is typically 20 to 30% too narrow, by our tests.", "With spin–orbit coupling a gap in r²SCAN is usually too narrow, so it needn't be nearer the real one than the gap without."], "caution": "Some of these results are doubtful; see the notes after them.", "structure": {"cell": {"a": 5.646, "c": 4.325}, "sites": [["Pb", "2c", 0.5, 0, 0], ["Zr", "1a", 0, 0, 0.4383], ["Ti", "1b", 0.5, 0.5, 0.4484], ["O", "1a", 0, 0, 0.8945], ["O", "1b", 0.5, 0.5, 0.8512], ["O", "4d", 0.2583, 0.2583, 0.3533]], "relaxed_in": "r²SCAN", "starting_structure": "a calculated one from the Materials Project"}, "values": {"largest_r_pm_per_V": 28.5, "largest_n3r_pm_per_V": 389, "largest_n3r_over_the_permittivity_along_the_field_pm_per_V": 6.05, "of_the_largest_r": {"light_polarised": "at θ = 45° from z, at any φ", "field": "at θ = 79° from z and at the light's φ", "electrons_part_pm_per_V": 1.48, "ions_part_pm_per_V": 27.0, "clamped_permittivity_along_the_field": 153.0, "vibrations_that_give_most": [{"frequency_cm-1": 52, "part_pm_per_V": 21.3, "kinetic_energy": "47% on O, 34% on Pb and 13% on Zr"}, {"frequency_cm-1": 221, "part_pm_per_V": 4.02, "kinetic_energy": "44% on Zr, 42% on O and 11% on Ti"}]}, "of_the_largest_n3r_over_the_permittivity": {"light_polarised": "at θ = 53° from z, at any φ", "field": "at θ = 12° from z and at the light's φ", "refractive_index": 2.4, "r_pm_per_V": 11.5, "electrons_part_pm_per_V": 1.07, "ions_part_pm_per_V": 10.4, "clamped_permittivity_along_the_field": 26.2, "vibrations_that_give_most": [{"frequency_cm-1": 52, "part_pm_per_V": 4.46, "kinetic_energy": "47% on O, 34% on Pb and 13% on Zr"}, {"frequency_cm-1": 153, "part_pm_per_V": 2.2, "kinetic_energy": "36% on Pb, 33% on Zr and 24% on O"}]}, "r_pm_per_V": {"r51": 27.9, "r13": 7.06, "r33": 3.92}, "electrons_parts_pm_per_V": {"r51": 1.38, "r13": 1.3, "r33": -0.06}, "ions_parts_pm_per_V": {"r51": 26.5, "r13": 5.76, "r33": 3.97}, "refractive_indices_for_light_polarised": {"across c": 2.425, "along c": 2.358}}, "measured": ["Measured on PbZr0.5Ti0.5O3 (alloy, P4mm): refractive index 2.54 (film, ellipsometry at 633 nm)."], "ground_state": {"method": "r²SCAN", "program": "dft", "energy_above_hull_meV_per_atom": 21, "magnetic_order": "none"}, "notes_on_the_results": {"notes": ["The electrons' response keeps r²SCAN's own gap, which is about 3.2 eV on its k-mesh, though a mesh can miss the band edges. The cell is clamped, as above its acoustic resonances, so the part that a piezoelectric strain adds is left out.", "An error of 0.06 eV/Å² in the force constants could change the largest r by up to about 4.44 pm/V.", "The product n³r is largest for about the same light and field as r.", "The remaining notes are on the crystal's structure and ground state.", "The crystal's relaxation began in space group P1 with 10 atoms in the primitive cell, and ended within 0.03 Å of the higher symmetry of space group P4mm."]}, "run_times": {"this_property": ["r²SCAN DFPT Raman tensors and χ⁽²⁾ with their ground state (10 atoms, 36 k-points, 175-point k-mesh for the density and further k-points of its own for the field's response): 1.9 min on 16 vCPUs (AMD EPYC).", "r²SCAN DFPT Γ-point phonons, permittivity and Born charges with their ground state (10 atoms, 64 k-points, further k-points of its own for the field's response): 40 s on 16 vCPUs (AMD EPYC).", "r²SCAN DFPT Γ-point phonons with their ground state (10 atoms, 250 k-points): 55 s on 16 vCPUs (AMD EPYC).", "Together these used 56 vCPU-minutes."]}}